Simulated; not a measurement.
{"formula": "K2BaBe2H8", "space_group": "R-3m", "property": "relaxed structure and formation energy", "method": {"name": "r²SCAN", "program": "dft", "known_error": "On compounds other than oxides and halides in our tests, it missed measured formation enthalpies by 0.06 eV per atom and volumes by 1.6% on average. Its competing phases and elements may have used any of our builds. Put on one zero, their energies agreed within 0.13 meV per atom in nine of ten, but about one magnetic run in fifty ended in another state."}, "notes": ["A learned potential took the relaxation's first steps, and DFT finished it. No distortion of lower symmetry was looked for, except any that an order of spins or orbitals brings, so the crystal may be unstable against one.", "The hull is built from a list of measured and predicted phases of these elements, in the same method. Most of those were relaxed by a learned potential and then loosely by DFT, which in a few left the potential's cell as it was.", "The formation energy leaves out zero-point energy, which matters with so much hydrogen.", "A label such as H1 counts that element's sites, in the structure's order.", "The formation energy is relative to bcc K, bcc Ba, hcp Be and H₂ molecules.", "Our list of phases has no other structure of this formula, so none was compared.", "The gap in r²SCAN is typically 20 to 30% too narrow, by our tests."], "values": {"formation_energy_eV_per_atom": -0.435, "energy_above_hull_meV_per_atom": 13, "cohesive_energy_eV_per_atom": 2.74, "band_gap_eV": 4.51, "gap_is_direct": false, "least_direct_gap_eV": 4.82, "density_g_per_cm3": 2.32, "volume_Å3_per_atom": 13.33, "magnetic_order": "none", "dimensions_of_bonding": 3, "is_polar": false, "nearest_neighbours_Å": {"Be–H": 1.45, "Ba–H": 2.68, "K–H": 2.72}, "neighbours": {"K": "10 H (6 at 2.72, 3 at 2.88 and 1 at 2.99 Å)", "Ba": "12 H (6 at 2.68 and 6 at 3.03 Å)", "Be": "4 H (3 at 1.45 and 1 at 1.47 Å) [BeH₄ tetrahedron]", "H1": "1 Be at 1.47 Å, 1 K at 2.99 Å and 3 Ba at 3.03 Å", "H2": "1 Be at 1.45 Å, 1 Ba at 2.68 Å and 3 K (2 at 2.72 and 1 at 2.88 Å)"}, "shortest_distances_of_other_pairs_Å": {"K–Be": 3.25, "Ba–Be": 3.44, "K–K": 3.44}, "lowest_mixture_of_other_formulas": [{"formula": "K2BeH4", "space_group": "Pnma", "share_of_atoms": 0.538, "formation_energy_eV_per_atom": -0.379, "structure_is_by_analogy": true}, {"formula": "BaBeH4", "space_group": "Pnma", "share_of_atoms": 0.462, "formation_energy_eV_per_atom": -0.528, "structure_is_by_analogy": true}], "energy_above_that_mixture_meV_per_atom": 13}, "structure": {"cell": {"a": 5.239, "c": 21.865}, "sites": [["K", "6c", 0, 0, 0.2042], ["Ba", "3a", 0, 0, 0], ["Be", "6c", 0, 0, 0.4082], ["H", "6c", 0, 0, 0.3407], ["H", "18h", 0.1509, 0.8491, 0.5702]], "relaxed_in": "r²SCAN", "before_relaxation": {"source": "a calculated one, made by putting other elements into a structure from the Materials Project or the Crystallography Open Database and relaxing it with the learned potential PET-OMat", "space_group": "R-3m", "cell": {"a": 5.27, "c": 22.115}, "sites": [["K", "6c", 0, 0, 0.206], ["Ba", "3a", 0, 0, 0], ["Be", "6c", 0, 0, 0.4076], ["H", "6c", 0, 0, 0.3408], ["H", "18h", 0.1506, 0.8494, 0.5707]]}}, "notes_on_the_results": {"notes": ["Through its 12 H, Ba shares edges with 6 Ba and 6 Be. Through its 4 H, Be shares edges with 3 Ba. That count leaves out K.", "No moments survive from a start with parallel spins.", "The band gap is indirect, from Γ to the zone-boundary point k = (0, 0.5, 1). The least direct gap lies at Γ. Here k is in the reciprocal axes of the conventional cell."]}, "run_times": {"relaxation_and_ground_state": ["The learned potential PET-MAD, first guess at the structure, which DFT may not use (13 atoms): 13 s on 4 vCPUs (AMD EPYC).", "r²SCAN single point, 2 runs (13 atoms): 8 s (196 k-points) and 9 s (108 k-points, spin-polarised) on 4 vCPUs (AMD EPYC).", "r²SCAN relaxation (13 atoms, 108 k-points, 6 steps): 13 s on 4 vCPUs (AMD EPYC).", "r²SCAN single point with band energies, 2 runs (13 atoms, 108 k-points): 5 s (bands at 8 k-points) and 10 s (bands at 51 k-points) on 4 vCPUs (AMD EPYC).", "Together these used 3.9 vCPU-minutes."]}}